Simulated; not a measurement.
{"formula": "MgSiO3", "space_group": "C2/c", "property": "spin–orbit splittings at the band edges", "method": {"name": "r²SCAN with spin–orbit coupling", "program": "dft", "known_error": "In our tests on 11 semiconductors with no atom heavier than tellurium, r²SCAN's split-off energies were typically 5% under the measured ones (in Carrier and Wei, arXiv:cond-mat/0403409), while its gaps are usually too narrow, and its spin splittings have had only one test against measurement (Sakano et al., arXiv:1205.3005)."}, "notes": ["The bands, and so the gap, were made self-consistent with spin–orbit coupling, with no atom moved.", "The crystal has an inversion, which with time reversal keeps every level twofold, so no band's spins are split.", "Coordinates of k are in the reciprocal axes of the conventional cell.", "The remaining notes are on the crystal's structure and ground state.", "A real form can lie above another if it is made at high pressure or temperature. DFT can also misrank two forms, as r²SCAN puts rutile above anatase, and hcp Co above bcc.", "The gap in r²SCAN is typically 20 to 30% too narrow, by our tests."], "values": {"r²SCAN_gap_without_the_coupling_eV": 5.57, "r²SCAN_gap_with_the_coupling_eV": 5.57, "valence_top_at": "zone-boundary point k = (1, 0, 0)", "conduction_bottom_at": "Γ", "valence_spin_splitting_meV": 0, "valence_spin_splitting_coefficient_α_eV_Å": 0, "conduction_spin_splitting_meV": 0, "conduction_spin_splitting_coefficient_α_eV_Å": 0}, "measured": ["Measured on MgSiO3 (enstatite, Pbca): band gap 8.8 eV (300 K, normal-incidence specular reflectance)."], "structure": {"cell": {"a": 9.39, "b": 8.818, "c": 4.994, "beta": 102.46}, "sites": [["Mg", "4e", 0, 0.0958, 0.25], ["Mg", "4e", 0, 0.7286, 0.25], ["Si", "8f", 0.2017, 0.4095, 0.2853], ["O", "8f", 0.1211, 0.2655, 0.1322], ["O", "8f", 0.1217, 0.0916, 0.6408], ["O", "8f", 0.1469, 0.4419, 0.5784]], "relaxed_in": "r²SCAN", "starting_structure": "a calculated one from the Materials Project"}, "ground_state": {"method": "r²SCAN", "program": "dft", "energy_above_hull_meV_per_atom": 9, "magnetic_order": "none"}, "notes_on_the_results": {"notes": ["Without the coupling, neither edge is a threefold level that lies clear of the other bands, so no split-off energy is given.", "The remaining notes are on the crystal's structure and ground state.", "The crystal lies 9 meV per atom above another structure of this formula, a measured one (COD 1548551) in space group P2_1/c."]}, "run_times": {"this_property": ["r²SCAN+SOC single point with band energies (20 atoms, 48 k-points, with a search for the band edges): 5.4 min on 16 vCPUs (AMD EPYC)."]}}